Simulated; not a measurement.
{"formula": "Na2NiVF7", "space_group": "Imma", "property": "magnetic ordering temperature, exchange couplings and magnons", "method": {"name": "r²SCAN+U (U = 2.4 eV on Ni and 1 eV on V) fit to collinear orders' energies, with a classical Monte Carlo", "program": "The DFT code and UppASD 6.0.2", "known_error": "On oxides and fluorides with a U it was mostly too low, and came within a quarter of the measured ordering temperature for 7 of 9 in our first test but only 1 of 11 in a second, where it gave 0.1 to 2 times the measured one, and it was far too high for a ferromagnetic iodide."}, "notes": ["These values belong to the calculated collinear order, which may well not be the real one, and another order would have others.", "The couplings are from the energies of collinear orders, with the relaxed crystal held. 14 runs were made, in cells of up to 44 atoms. The k-meshes have 24 to 45 points.", "The Curie–Weiss temperature is much rougher than an ordering temperature, and can have the wrong sign where couplings compete.", "A coupling's neighbours are the number of such pairs that an atom of its first site has, on average.", "With the same couplings, quantum spins S would have mean-field and Curie–Weiss temperatures (S + 1)/S times as large as these classical ones.", "With a U the couplings and magnons may still be too strong. Classical spins order too low, which can hide that in the temperature.", "The remaining notes are on the crystal's structure and ground state.", "In our tests on five chlorides and bromides, the gap in r²SCAN with a U was up to 1.5 eV too narrow. We have tested no fluoride, whose gap may be several eV too narrow.", "r²SCAN+U can choose the wrong magnetic order, or give one to a crystal that really has none."], "caution": "Some of these results are doubtful; see the notes after them.", "structure": {"cell": {"a": 7.221, "b": 10.253, "c": 7.434}, "sites": [["Na", "4a", 0, 0, 0], ["Na", "4c", 0.25, 0.25, 0.25], ["Ni", "4d", 0.25, 0.25, 0.75], ["V", "4b", 0, 0, 0.5], ["F", "4e", 0, 0.25, 0.8518], ["F", "8h", 0, 0.0913, 0.2691], ["F", "16j", 0.2014, 0.1167, 0.5608]], "relaxed_in": "r²SCAN+U (U = 2.4 eV on Ni and 1 eV on V)", "starting_structure": "a calculated one from the Materials Project"}, "values": {"curie_temperature_K": null, "mean_field_temperature_K": 37, "curie_weiss_temperature_K": -60, "model_keeps_the_order": null, "magnon_bandwidth_meV": null, "mean_spins_with_what_they_induce_μB": {"Ni": 2.0, "V": 2.0}, "chief_couplings": [{"pair": "Ni–Ni", "distance_Å": 3.61, "neighbours": 2, "spins": "parallel", "J_meV": -3.16}, {"pair": "Ni–Ni", "distance_Å": 6.33, "neighbours": 4, "spins": "parallel", "J_meV": -0.05}, {"pair": "Ni–V", "distance_Å": 3.64, "neighbours": 4, "spins": "opposed", "J_meV": -3.14}, {"pair": "Ni–V", "distance_Å": 6.27, "neighbours": 4, "spins": "opposed", "J_meV": 0.05}, {"pair": "V–V", "distance_Å": 5.13, "neighbours": 2, "spins": "parallel", "J_meV": -0.02}, {"pair": "V–V", "distance_Å": 5.18, "neighbours": 4, "spins": "parallel", "J_meV": 0.01}]}, "ground_state": {"method": "r²SCAN+U", "program": "dft", "energy_above_hull_meV_per_atom": 7, "magnetic_order": "ferrimagnetic"}, "notes_on_the_results": {"notes": ["They are fitted to E = −Σ J e·e over pairs of unit vectors, so a positive J favours parallel spins. There are 7 couplings, out to 6.4 Å, which take in those of longer bonds. Of the couplings, 1 is too small to tell from none, and taken as none. The fit misses the energies by 0.01 meV per spin, where those energies span 12 meV per spin.", "All of one atom's couplings add up to: Ni +5.88, V +12.4 meV. In such a sum each counts as positive where it favours this order. In the model, parallel spins lie 12 meV per spin above this order, with the structure held.", "Cooled in UppASD, the model ends in a spiral or canted state, 0.02 meV per spin below this order. That gain is 0.5% of the cooled state's energy. In that state the Ni–Ni pairs at 3.61 Å that are parallel in this order have a mean cosine of +0.69, and the Ni–V pairs at 3.64 Å that are opposed in this order have a mean cosine of −0.92. The gain is under twice what the fit misses its own energies by, so it doesn't show which state is really lower.", "In a classical Monte Carlo (UppASD) the cooled state orders at 16 K, against 37 K in mean field. Since that state isn't the collinear order that was calculated, only the mean-field figure, which is nearly the same for both, is given as a value."]}, "run_times": {"this_property": ["r²SCAN+U single point, 2 runs (22 atoms, 45 k-points, spin-polarised): 19 to 24 s each on 4 vCPUs (AMD EPYC).", "r²SCAN+U single point, 12 runs (spin-polarised): from 11 s (22 atoms, 45 k-points) to 38 s (44 atoms, 24 k-points) on 16 vCPUs (AMD EPYC), summing to 5.4 min.", "UppASD, classical Heisenberg Monte Carlo temperature scan with the model's ground state (4 spins and 28 couplings per cell, supercells of some thousands of spins): 19 s on 16 vCPUs (Intel Xeon).", "Together these used 94 vCPU-minutes."]}}